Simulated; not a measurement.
{"formula": "CaLaCo2Ge4", "space_group": "Amm2", "property": "Bader charges", "method": {"name": "r²SCAN, with Bader's analysis of the density", "program": "our DFT code", "known_error": "In our tests on over 100 crystals, our DFT code's and VASP's mean charges of an element differed by 0.01 e in the median, and by about 0.3 e at most, in perchlorates, where our DFT code's match a calculation with all the electrons."}, "notes": ["Sites are numbered by element in the order of the structure's list, and are given only where an element's atoms differ by 0.05 e or more.", "A Bader charge is not an oxidation state: in a salt it's usually smaller, and in an alloy it also counts how the atoms share the space.", "Our own script averages the atoms' charges, and gives any maximum of the density on a bond between two like atoms of a non-metal or metalloid to those atoms.", "Electrons between the atoms, as in an electride, count as an atom's unless the density has a maximum there.", "The remaining notes are on the crystal's structure and ground state.", "r²SCAN puts the magnetic metals Cr, Fe and Co too low in energy beside many of their compounds, so one that has been made can seem unstable, most of all where that element is among its competing phases."], "caution": "The crystal's structure or ground state is in some doubt; see the notes after the results.", "values": {"mean_charges_e": {"Ca": 1.4, "La": 1.5, "Co": -0.41, "Ge": -0.52}, "charges_of_unlike_sites_e": {"Ge1": -0.3, "Ge2": -0.75, "Ge3": -0.71, "Ge4": -0.32}, "mean_basin_volumes_Å3": {"Ca": 13.7, "La": 21.4, "Co": 14.8, "Ge": 21.4}}, "structure": {"cell": {"a": 4.159, "b": 4.301, "c": 16.799}, "sites": [["Ca", "2a", 0, 0, 0], ["La", "2b", 0.5, 0, 0.2178], ["Co", "2a", 0, 0, 0.7882], ["Co", "2b", 0.5, 0, 0.4252], ["Ge", "2a", 0, 0, 0.3601], ["Ge", "2a", 0, 0, 0.6503], ["Ge", "2b", 0.5, 0, 0.5605], ["Ge", "2b", 0.5, 0, 0.8599]], "relaxed_in": "r²SCAN", "starting_structure": "a calculated one from the Open Quantum Materials Database"}, "ground_state": {"method": "r²SCAN", "program": "our DFT code", "energy_above_hull_meV_per_atom": 34, "magnetic_order": "antiferromagnetic"}, "notes_on_the_results": {"notes": ["The remaining notes are on the crystal's structure and ground state.", "Only some starts reach its moments, and DFT often gives such a metal moments that the real one lacks, so this one's may not be real."]}, "run_times": {"this_property": ["Our DFT code, r²SCAN single point with Bader charges (16 atoms, 288 k-points, spin-polarised): 4.3 min on 16 vCPUs (AMD EPYC)."]}}